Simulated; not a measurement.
{"formula": "AcAuAsH", "space_group": "P3m1", "property": "orbital make-up of the electronic states", "method": {"name": "r²SCAN, with Löwdin's projections of the states", "program": "our DFT code", "known_error": "In our tests on 61 crystals, our DFT code and VASP agreed within 0.05 eV on a centre and 1 point on a share nine times in ten, but another choice of orbitals often changes a share by 10 to 60% of itself, and typically moves a centre by 0.1 eV, or by 0.3 for an early metal's d and 0.7 for a metal's p."}, "notes": ["Our DFT code projects the states on free atoms' orbitals, made orthogonal by Löwdin's method, and our own script averages over energy, so counts and shares are approximate.", "A shell's centre is the mean energy of the middle 80% of its filled states, over all its element's atoms, and its marks are the means around their 10% and 90% points. Its count includes its share of the bonds, so a formally empty shell has one too.", "Energies are from the valence-band top, and states are counted down to −12 eV, or −17 for Ac 6d, As 4s and As 4p. A shell may have gaps between its marks, so its centre is a mean and needn't be a level. Weight in a distant band can pull a mark far out, and the centre too.", "The shares of the highest filled and the lowest empty state are means over any states that are degenerate with them. Those within 0.3 eV can differ, since a flatter band nearby can outweigh that state.", "The rest of the states lies in shells that aren't named, such as most elements' outer s, or in no orbital, as between the atoms. Most metals' empty p shells aren't projected on, so their neighbours' counts and shares take in part of that weight.", "The d shell of Ac is wide enough to take in part of the neighbours' states, so its weight in the filled states can be too high.", "The f shell of Ac is empty in the free atom, so its count is mixed in from other states, and its weight in the filled states depends much on the projection.", "r²SCAN puts the empty f levels of Ac too low, so their share of the lowest empty states can be too high.", "These states are calculated without spin–orbit coupling, which would split Au 5d."], "caution": "The crystal's structure or ground state is in some doubt; see the notes after the results.", "values": {"filled_shells": {"Ac 6d": {"electrons_per_atom": 2.1, "centre_eV": null, "lower_mark_eV": null, "upper_mark_eV": -1.0}, "Ac 5f": {"electrons_per_atom": 0.5, "centre_eV": -3.33, "lower_mark_eV": -9.0, "upper_mark_eV": -0.8}, "Au 5d": {"electrons_per_atom": 9.6, "centre_eV": -5.08, "lower_mark_eV": -6.3, "upper_mark_eV": -2.9}, "As 4s": {"electrons_per_atom": 1.6, "centre_eV": -11.25, "lower_mark_eV": -12.0, "upper_mark_eV": -7.1}, "As 4p": {"electrons_per_atom": 3.8, "centre_eV": -3.13, "lower_mark_eV": -6.1, "upper_mark_eV": -1.0}, "H 1s": {"electrons_per_atom": 1.1, "centre_eV": -5.12, "lower_mark_eV": -7.2, "upper_mark_eV": -1.1}}, "shares_within_0.3_eV_of_the_valence_band_top_percent": {"As 4p": 47, "Au 5d": 21, "Ac 5f": 12, "Ac 6d": 10, "H 1s": 6, "the rest": 4}, "shares_within_0.3_eV_of_the_conduction_band_bottom_percent": {"Ac 6d": 39, "As 4p": 22, "As 4s": 10, "Ac 5f": 8, "Au 5d": 1, "H 1s": 1, "the rest": 18}, "shares_of_the_highest_filled_state_percent": {"As 4p": 58, "Au 5d": 20, "Ac 5f": 14, "Ac 6d": 4, "the rest": 3}, "shares_of_the_lowest_empty_state_percent": {"Ac 6d": 35, "As 4p": 25, "As 4s": 10, "Ac 5f": 10, "the rest": 20}}, "structure": {"cell": {"a": 4.458, "c": 4.678}, "sites": [["Ac", "1a", 0, 0, 0], ["Au", "1b", "1/3", "2/3", 0.4584], ["As", "1c", "2/3", "1/3", 0.5782], ["H", "1b", "1/3", "2/3", 0.0676]], "relaxed_in": "r²SCAN", "starting_structure": "a calculated one from the Alexandria database"}, "ground_state": {"method": "r²SCAN", "program": "our DFT code", "energy_above_hull_meV_per_atom": 0, "magnetic_order": "none"}, "notes_on_the_results": {"notes": ["Part of Ac 6d lies far down, among the s bands, which pull its lower mark down to −9.6 eV, and can pull its centre too, which comes out at −3.69 eV, so neither is given as a value.", "The remaining notes are on the crystal's structure and ground state.", "In r²SCAN, a gap as narrow as this crystal's is often half the real one, or less."]}, "run_times": {"this_property": ["Our DFT code, r²SCAN single point with density of states (4 atoms, 384 k-points, 2,352-point k-mesh for the density of states): 67 s on 4 vCPUs (Intel Xeon)."]}}